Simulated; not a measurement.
{"formula": "Cu3TiS4", "space_group": "P-43m", "property": "electric field gradients and quadrupole couplings", "method": {"name": "r²SCAN", "program": "dft", "known_error": "In our tests on 74 crystals, none a known magnet or with a U, 83 quadrupole couplings lay typically 10% from the measured ones, but small ones can be far off, and in four salts with nearly degenerate d orbitals Fe's Mössbauer splittings were mostly 1.6 to 3 times too large."}, "notes": ["The gradients are for atoms at rest. Vzz is the tensor's principal value of largest size. A coupling is the size of eQVzz/h, for the isotope's tabulated quadrupole moment Q (Stone, IAEA, INDC(NDS)-0833, 2021).", "The gradients are those of the magnetic state, whose order, uneven filling of the orbitals or slight distortion can give a site a gradient or an asymmetry that the structure's symmetry forbids. Where it makes a site's atoms differ, the largest is given. An NQR line leaves out the hyperfine field of that order, which would split it."], "caution": "Some of these results are doubtful; see the notes after them.", "values": {"sites": {"Cu": {"Vzz_1e21_V_per_m2": -0.78, "asymmetry": 0.0, "Vzz_axis": "along ⟨100⟩", "isotope": "63Cu", "quadrupole_coupling_size_MHz": 4.13, "highest_NQR_line_MHz": 2.07}, "Ti": {"Vzz_1e21_V_per_m2": 0.0}, "S": {"Vzz_1e21_V_per_m2": -3.3, "asymmetry": 0.0, "isotope": "33S", "quadrupole_coupling_size_MHz": 5.54, "highest_NQR_line_MHz": 2.77}}}, "structure": {"cell": {"a": 5.279}, "sites": [["Cu", "3c", 0, 0.5, 0.5], ["Ti", "1a", 0, 0, 0], ["S", "4e", 0.2505, 0.2505, 0.2505]], "relaxed_in": "r²SCAN", "starting_structure": "a calculated one from the Alexandria database"}, "ground_state": {"method": "r²SCAN", "program": "dft", "energy_above_hull_meV_per_atom": 31, "magnetic_order": "ferromagnetic", "kind_of_order_is_decided_in_this_method": false}, "notes_on_the_results": {"notes": ["Among the atoms of Cu, Vzz lies along 3 different directions.", "By Löwdin's projections, Cu's d orbitals hold 9.67 electrons, and dxy + dx²−y² − (dxz + dyz)/2 − dz² is −0.04, with z along the axis of Vzz. These counts move charge from anions to cations, so they compare only between sites with like neighbours, and to about 0.03 electron. A positive imbalance makes Vzz more positive, but uneven p orbitals, which aren't counted, often outweigh it.", "At S, a coarser mesh of k-points may change the gradient by up to a quarter, or by 0.04 × 10²¹ V/m² where it is small.", "The remaining notes are on the crystal's structure and ground state.", "Another structure of this formula, one from Alexandria in space group P-43m too but with its atoms arranged differently, lies 11 meV per atom below the crystal.", "The magnetic order is undecided, since the lowest states are too close to rank with confidence. DFT often gives a metal weak moments that the real one lacks, so this one's may not be real."]}, "run_times": {"this_property": ["r²SCAN single point with electric field gradients (8 atoms, 2,916 k-points, spin-polarised): 1.9 min on 16 vCPUs (Intel Xeon).", "r²SCAN single point with electric field gradients (8 atoms, 1,372 k-points, spin-polarised): 2.1 min on 4 vCPUs (Intel Xeon).", "r²SCAN single point (8 atoms, 686 k-points, spin-polarised): 2.1 min on 4 vCPUs (Intel Xeon).", "Together these used 47 vCPU-minutes."]}}